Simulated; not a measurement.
{"formula": "C15H17BrO3S", "space_group": "P-1", "property": "relaxed structure and formation energy", "method": {"name": "r²SCAN+rVV10", "program": "dft", "known_error": "On molecular and organic crystals with hydrogen in our tests, none with a Hubbard U, it put 14 formation energies 0.1 eV per atom below their measured enthalpies, and made volumes 5% too small, on average. Its competing phases and elements may have used any of our builds. Put on one zero, their energies agreed within 0.13 meV per atom in nine of ten, but about one magnetic run in fifty ended in another state."}, "notes": ["The hull is built from a list of measured and predicted phases of these elements, in the same method. Most of those were relaxed by a learned potential and then loosely by DFT, which in a few left the potential's cell as it was.", "The formation energy leaves out zero-point energy, which matters with so much hydrogen.", "The cohesive energy is relative to free atoms, and not to free molecules.", "An organic compound can lie far above the hull and still keep, since its bonds change only over high barriers.", "The groups are judged by their atoms' distances, and leave out bonds to metals.", "A label such as C1 counts that element's sites, in the structure's order.", "The formation energy is relative to graphite, H₂ molecules, O₂ molecules, orthorhombic S₈ and solid Br₂.", "Our list of phases has no other structure of this formula, so none was compared.", "In a crystal of molecules, the gap in r²SCAN+rVV10 was typically 35 to 45% narrower than by G₀W₀ in our tests."], "values": {"formation_energy_eV_per_atom": -0.199, "energy_above_hull_meV_per_atom": 179, "cohesive_energy_eV_per_atom": 4.75, "band_gap_eV": 3.54, "gap_is_direct": true, "least_direct_gap_eV": 3.54, "density_g_per_cm3": 1.7, "volume_Å3_per_atom": 9.44, "magnetic_order": "none", "covalent_groups_of_non_metals_per_formula_unit": {"C15H17BrO3S": 1}, "dimensions_of_bonding": 0, "is_polar": false, "nearest_neighbours_Å": {"C–H": 1.08, "C–O": 1.36, "C–C": 1.37, "O–S": 1.45, "C–Br": 1.91}, "neighbours": {"C1, C3, C11, C14 and C15": "2 H at 1.09 to 1.10 Å (107 to 108° apart) and 2 C at 1.52 to 1.53 Å (C–C–C 110 to 112°)", "C2": "3 C (1 at 1.39, 1 at 1.40 and 1 at 1.44 Å)", "C4": "2 C at 1.37 and 1.44 Å (107° apart) and 1 S at 1.74 Å", "C5": "2 C at 1.38 and 1.40 Å (123° apart) and 1 Br at 1.91 Å", "C6, C9 and C12": "1 H at 1.08 Å and 2 C at 1.38 to 1.40 Å (C–C–C 116 to 120°)", "C7 and C8": "1 O at 1.36 to 1.37 Å and 2 C at 1.37 to 1.47 Å", "C10": "3 H at 1.09 Å and 1 C at 1.47 Å", "C13": "1 H at 1.10 Å, 2 C at 1.52 and 1.53 Å (C–C–C 112°) and 1 S at 1.80 Å", "H1, H2, H3, H4, H5, H6, H7, H8, H9, H10, H11, H12, H13, H14, H15, H16 and H17": "1 C at 1.08 to 1.10 Å", "O1": "2 C at 1.36 and 1.37 Å (108° apart)", "O2 and O3": "1 S at 1.45 Å", "S": "2 O at 1.45 Å (118° apart) and 2 C at 1.74 and 1.80 Å", "Br": "1 C at 1.91 Å"}, "lowest_mixture_of_other_formulas": [{"formula": "CH4", "space_group": "I-43m", "share_of_atoms": 0.338, "formation_energy_eV_per_atom": -0.258, "structure_is_from": "the Materials Project"}, {"formula": "C", "share_of_atoms": 0.338}, {"formula": "(H3O)Br·2H2O", "space_group": "Cc", "share_of_atoms": 0.297, "formation_energy_eV_per_atom": -0.978, "structure_is_from": "the Materials Project"}, {"formula": "S", "share_of_atoms": 0.027}], "energy_above_that_mixture_meV_per_atom": 179}, "structure": {"cell": {"a": 6.221, "b": 8.067, "c": 14.271, "alpha": 98.03, "beta": 97.26, "gamma": 95.71}, "sites": [["C", "2i", 0.0092, 0.2018, 0.4073], ["C", "2i", 0.052, 0.7351, 0.0972], ["C", "2i", 0.0485, 0.0194, 0.3764], ["C", "2i", 0.0741, 0.7136, 0.1964], ["C", "2i", 0.0941, 0.803, 0.9442], ["C", "2i", 0.1099, 0.2839, 0.0951], ["C", "2i", 0.1109, 0.3831, 0.791], ["C", "2i", 0.1512, 0.3527, 0.943], ["C", "2i", 0.1805, 0.8151, 0.0395], ["C", "2i", 0.1873, 0.45, 0.7088], ["C", "2i", 0.2162, 0.3094, 0.4594], ["C", "2i", 0.2377, 0.3649, 0.0379], ["C", "2i", 0.2347, 0.0155, 0.3165], ["C", "2i", 0.3999, 0.3034, 0.3983], ["C", "2i", 0.4437, 0.122, 0.3685], ["H", "2i", 0.0494, 0.7454, 0.6565], ["H", "2i", 0.0564, 0.4318, 0.6488], ["H", "2i", 0.1005, 0.0539, 0.6639], ["H", "2i", 0.0944, 0.9603, 0.4393], ["H", "2i", 0.1203, 0.7947, 0.5475], ["H", "2i", 0.1681, 0.2904, 0.1704], ["H", "2i", 0.186, 0.0581, 0.2479], ["H", "2i", 0.1835, 0.4398, 0.4784], ["H", "2i", 0.2453, 0.5841, 0.7295], ["H", "2i", 0.2688, 0.2633, 0.5263], ["H", "2i", 0.3251, 0.3868, 0.6879], ["H", "2i", 0.3399, 0.8823, 0.0674], ["H", "2i", 0.3561, 0.3618, 0.3346], ["H", "2i", 0.3952, 0.4346, 0.0672], ["H", "2i", 0.4289, 0.8825, 0.6775], ["H", "2i", 0.4507, 0.623, 0.5627], ["H", "2i", 0.5017, 0.0687, 0.4323], ["O", "2i", 0.2477, 0.4247, 0.875], ["O", "2i", 0.3011, 0.7165, 0.364], ["O", "2i", 0.4841, 0.815, 0.233], ["S", "2i", 0.2935, 0.804, 0.2818], ["Br", "2i", 0.2625, 0.913, 0.8631]], "relaxed_in": "r²SCAN+rVV10", "before_relaxation": {"source": "a measured one from the Crystallography Open Database", "space_group": "P-1", "cell": {"a": 6.345, "b": 8.207, "c": 14.487, "alpha": 98.84, "beta": 97.69, "gamma": 96.38}, "sites": [["C", "2i", 0.0193, 0.1989, 0.4058], ["C", "2i", 0.05, 0.7381, 0.0943], ["C", "2i", 0.0533, 0.0189, 0.3729], ["C", "2i", 0.0706, 0.7176, 0.1924], ["C", "2i", 0.0922, 0.8033, 0.9442], ["C", "2i", 0.1076, 0.2838, 0.0954], ["C", "2i", 0.11, 0.3776, 0.7962], ["C", "2i", 0.1495, 0.3496, 0.9464], ["C", "2i", 0.1766, 0.8171, 0.0389], ["C", "2i", 0.1862, 0.4444, 0.7156], ["C", "2i", 0.225, 0.3045, 0.4586], ["C", "2i", 0.2337, 0.3635, 0.0406], ["C", "2i", 0.2364, 0.0141, 0.3146], ["C", "2i", 0.404, 0.2977, 0.3993], ["C", "2i", 0.4437, 0.1188, 0.3681], ["H", "2i", 0.0334, 0.7522, 0.6498], ["H", "2i", 0.0693, 0.4244, 0.6619], ["H", "2i", 0.0802, 0.0433, 0.6657], ["H", "2i", 0.0876, 0.9647, 0.4286], ["H", "2i", 0.0919, 0.7997, 0.5523], ["H", "2i", 0.1582, 0.2887, 0.1607], ["H", "2i", 0.1929, 0.0614, 0.2564], ["H", "2i", 0.1985, 0.4213, 0.4751], ["H", "2i", 0.233, 0.5643, 0.734], ["H", "2i", 0.269, 0.2637, 0.5182], ["H", "2i", 0.307, 0.3887, 0.6974], ["H", "2i", 0.3138, 0.8775, 0.0645], ["H", "2i", 0.3659, 0.3488, 0.3427], ["H", "2i", 0.3706, 0.4243, 0.0663], ["H", "2i", 0.444, 0.8825, 0.6732], ["H", "2i", 0.4627, 0.6371, 0.5636], ["H", "2i", 0.495, 0.0706, 0.4243], ["O", "2i", 0.2467, 0.4212, 0.8802], ["O", "2i", 0.2932, 0.7195, 0.3577], ["O", "2i", 0.4746, 0.817, 0.2312], ["S", "2i", 0.2886, 0.8064, 0.2783], ["Br", "2i", 0.2582, 0.912, 0.8659]]}}, "measured": ["Measured at 173 K: a = 6.345 Å, b = 8.207 Å, c = 14.487 Å, α = 98.84°, β = 97.69° and γ = 96.38° (Choi et al., Acta Crystallographica E, 2011; COD 2229441). The relaxed volume is 4.6% smaller. In the measured cell, the relaxed fractional coordinates put every atom but H within 0.12 Å of its measured place, and every H within 0.22 Å. A measured place of H is often rough, above all where it was found with X-rays, which hardly see H and put it too near the atom that it is bonded to."], "notes_on_the_results": {"notes": ["DFT reaches this structure both by itself and after a learned potential has taken the relaxation's first steps. No distortion of lower symmetry was looked for, except any that an order of spins or orbitals brings, so the crystal may be unstable against one.", "The strongest bonds, judged by their lengths, form separate C₁₅H₁₇O₃SBr groups, and the shortest contact between those is H–H at 2.15 Å. Between atoms other than H it is O–O at 3.06 Å.", "No moments survive from a start with parallel spins.", "The band gap is direct, at the zone-boundary point k = (0.5, 0, −0.5). The valence bands are as high at the zone-boundary point k = (0.5, 0, 0), to within 0.01 eV. Here k is in the reciprocal axes of the conventional cell."]}, "run_times": {"relaxation_and_ground_state": ["The learned potential PET-MAD, first guess at the structure, which DFT may not use (74 atoms): 58 s on 4 vCPUs (AMD EPYC).", "r²SCAN+rVV10 single point, 2 runs (74 atoms, 18 k-points, spin-polarised): 11 to 51 s each on 16 vCPUs.", "r²SCAN+rVV10 relaxation, 3 runs (74 atoms): from 20 s (60 k-points, 2 steps) to 71 s (18 k-points, 13 steps) on 16 vCPUs, summing to 1.9 min.", "r²SCAN+rVV10 single point with band energies, 2 runs (74 atoms, 18 k-points): 16 s (bands at 34 k-points) and 26 s (bands at 87 k-points) on 16 vCPUs (AMD EPYC).", "Together these used 61 vCPU-minutes."]}}